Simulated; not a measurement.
{"formula": "LaAu2GaAl", "space_group": "P4/nmm", "property": "orbital make-up of the electronic states", "method": {"name": "r²SCAN, with Löwdin's projections of the states", "program": "our DFT code", "known_error": "In our tests on 61 crystals, our DFT code and VASP agreed within 0.05 eV on a centre and 1 point on a share nine times in ten, but another choice of orbitals often changes a share by 10 to 60% of itself, and typically moves a centre by 0.1 eV, or by 0.3 for an early metal's d and 0.7 for a metal's p."}, "notes": ["Our DFT code projects the states on free atoms' orbitals, made orthogonal by Löwdin's method, and our own script averages over energy, so counts and shares are approximate.", "A shell's centre is the mean energy of the middle 80% of its filled states, over all its element's atoms, and its marks are the means around their 10% and 90% points. Its count includes its share of the bonds, so a formally empty shell has one too.", "Energies are from the Fermi level, and states are counted down to −12 eV, or −17 for La 5d, Ga 4s, Ga 4p and Al 3p. A shell may have gaps between its marks, so its centre is a mean and needn't be a level. Weight in a distant band can pull a mark far out, and the centre too.", "Densities of states are of both spins, and are converged to about 5%, except beside narrow peaks and in dips. Those at the Fermi level are averaged over about 0.1 eV, so beside a steep edge they take in its tail.", "The rest of the states lies in shells that aren't named, such as most elements' outer s, or in no orbital, as between the atoms. Most metals' empty p shells aren't projected on, so their neighbours' counts and shares take in part of that weight.", "The d shell of La is wide enough to take in part of the neighbours' states, so its weight in the filled states and at the Fermi level can be too high.", "The f shell of La is empty in the free atom, so its count is mixed in from other states, and its weight in the filled states and at the Fermi level depends much on the projection.", "These states are calculated without spin–orbit coupling, which would split Au 5d."], "structure": {"origin_choice": 2, "cell": {"a": 4.479, "c": 10.379}, "sites": [["La", "2c", 0.25, 0.25, 0.2552], ["Au", "2a", 0.75, 0.25, 0], ["Au", "2c", 0.25, 0.25, 0.6321], ["Ga", "2b", 0.75, 0.25, 0.5], ["Al", "2c", 0.25, 0.25, 0.8744]], "relaxed_in": "r²SCAN", "starting_structure": "a calculated one from the Open Quantum Materials Database"}, "values": {"filled_shells": {"La 5d": {"electrons_per_atom": 2.2, "centre_eV": -2.37, "lower_mark_eV": -6.8, "upper_mark_eV": -0.2}, "La 4f": {"electrons_per_atom": 0.2, "centre_eV": -1.98, "lower_mark_eV": -5.7, "upper_mark_eV": -0.2}, "Au 5d": {"electrons_per_atom": 9.5, "centre_eV": -5.29, "lower_mark_eV": -6.4, "upper_mark_eV": -4.0}, "Ga 4s": {"electrons_per_atom": 1.2, "centre_eV": -6.42, "lower_mark_eV": -9.2, "upper_mark_eV": -2.1}, "Ga 4p": {"electrons_per_atom": 2.2, "centre_eV": -3.09, "lower_mark_eV": -7.3, "upper_mark_eV": -0.5}, "Al 3p": {"electrons_per_atom": 2.3, "centre_eV": -2.97, "lower_mark_eV": -6.5, "upper_mark_eV": -0.4}}, "states_at_the_fermi_level_per_eV_per_atom": 0.53, "mean_states_per_eV_per_atom_in_ranges_from_the_fermi_level": {"−1.5 to 0 eV": 0.52, "−0.3 to 0 eV": 0.51, "0 to 0.3 eV": 0.49, "0 to 1.5 eV": 0.38}, "shares_at_the_fermi_level_percent": {"La 5d": 39, "Al 3p": 22, "Ga 4p": 14, "Au 5d": 9, "La 4f": 4, "Ga 4s": 2, "the rest": 10}, "states_at_the_fermi_level_per_eV_per_atom_of_its_element": {"La 5d": 1.03, "La 4f": 0.1, "Au 5d": 0.12, "Ga 4s": 0.058, "Ga 4p": 0.36, "Al 3p": 0.58}}, "ground_state": {"method": "r²SCAN", "program": "our DFT code", "energy_above_hull_meV_per_atom": 10, "magnetic_order": "none"}, "notes_on_the_results": {"notes": ["Within 1.5 eV of the Fermi level the density of states, per eV and atom and averaged over about 0.1 eV, is highest (0.63) at −0.60 eV. It stays above half of that from −1.63 to +1.18 eV, which reaches beyond those 1.5 eV. Within 1.5 eV of the Fermi level it is lowest (0.30) at +1.25 eV.", "The remaining notes are on the crystal's structure and ground state.", "The crystal lies 10 meV per atom above another structure of this formula, one from OQMD in space group P4/nmm too but with its atoms arranged differently."]}, "run_times": {"this_property": ["Our DFT code, r²SCAN single point with density of states (10 atoms, 256 k-points, 1,575-point k-mesh for the density of states): 18 s on 16 vCPUs (AMD EPYC)."]}}